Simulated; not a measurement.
{"formula": "La3Pt2", "space_group": "R-3m", "property": "orbital make-up of the electronic states", "method": {"name": "r²SCAN+rVV10, with Löwdin's projections of the states", "program": "our DFT code", "known_error": "In our tests on 61 crystals, our DFT code and VASP agreed within 0.05 eV on a centre and 1 point on a share nine times in ten, but another choice of orbitals often changes a share by 10 to 60% of itself, and typically moves a centre by 0.1 eV, or by 0.3 for an early metal's d and 0.7 for a metal's p."}, "notes": ["Our DFT code projects the states on free atoms' orbitals, made orthogonal by Löwdin's method, and our own script averages over energy, so counts and shares are approximate.", "The values leave out spin–orbit coupling."], "caution": "The crystal's structure or ground state is in some doubt; see the notes after the results.", "values": {"filled_shells": null, "shares_at_the_fermi_level_percent": null}, "structure": {"cell": {"a": 4.235, "c": 30.408}, "sites": [["La", "3a", 0, 0, 0], ["La", "6c", 0, 0, 0.2242], ["Pt", "6c", 0, 0, 0.3916]], "relaxed_in": "r²SCAN+rVV10", "starting_structure": "a calculated one from the Alexandria database"}, "ground_state": {"method": "r²SCAN+rVV10", "program": "our DFT code", "energy_above_hull_meV_per_atom": 93, "magnetic_order": "ferromagnetic", "kind_of_order_is_decided_in_this_method": false}, "notes_on_the_results": {"notes": ["A run for this analysis departs from the ground state's: a moment differs by 0.30 μB. So one of the two isn't converged, or they are in different states. For that reason its figures, which follow, don't count as the crystal's values. Filled states per atom, of the shells that this analysis covers, with their centre, and in brackets their mean energies around the 10% and the 90% mark: La 5d, 2.0 electrons at −2.47 eV (−4.41 to −0.28); La 4f, 0.2 electrons at −2.68 eV (−4.18 to −0.21); Pt 5d, 8.9 electrons at −3.89 eV (−4.43 to −3.47). Energies are from the Fermi level, and states are counted down to −12 eV, or −17 for La 5d. A shell may have gaps between its marks, and a little weight in a distant band can pull either one far out. The d shell of La is wide enough to take in part of its neighbours' states, so its count can be too high. The f shell of La is empty in the free atom, so what is counted in it is mixed in from other states, and depends much on the projection.", "A run for this analysis departs from the ground state's: a moment differs by 0.30 μB. So one of the two isn't converged, or they are in different states. For that reason its figures, which follow, don't count as the crystal's values. States at the Fermi level, per eV and per atom of each element: La 5d 1.043, La 4f 0.101 and Pt 5d 0.080. So the states there are 71% La 5d, 7% La 4f, 4% Pt 5d and 18% in other orbitals. The d shell of La is wide enough to take in part of its neighbours' states, so its share can be too high. The f shell of La is empty in the free atom, so its share depends much on the projection. All the states, of both spins, per eV and atom: 0.876 at the Fermi level. Below it they average 0.660 over 0.3 eV and 0.555 over 1.5 eV, and above it 1.110 and 1.630. Within 1.5 eV of the Fermi level, and averaged over about 0.1 eV, that density is highest (2.10) at +1.35 eV. It is lowest (0.31) at −1.10 eV.", "The remaining notes are on the crystal's structure and ground state.", "Another structure of this formula, one from the Materials Project in space group R-3, lies 86 meV per atom below the crystal.", "The magnetic order is undecided, since a rougher run with opposed spins, which are slight within the atomic spheres, ended near or below parallel spins and wasn't followed up. DFT often gives a metal weak moments that the real one lacks, so this one's may not be real."]}, "run_times": {"this_property": ["Our DFT code, r²SCAN+rVV10 single point with density of states, 4 runs (5 atoms, 18×18×18 k-mesh for the density of states, spin-polarised): from 2.2 min (10×10×10 k-mesh) to 3.7 min (15×15×15 k-mesh) on 16 vCPUs (Intel Xeon), summing to 12 min."]}}